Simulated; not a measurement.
{"fragment": "SiHCl3", "formula": "SiHCl3", "covered_by": "PF3*, 3 in the cell, or 2.6 a nm²", "face": "NiSi(111)", "about": "Part of a network of reactions for the thermal atomic layer deposition of NiSi on itself. The slab was cut from the crystal at rev-vdW-DF2's lattice (a = 5.156, b = 3.364, c = 5.600 Å), and is 8.2 Å thick, with its lowest 57% of atoms held and Ni and Si outermost. In rev-vdW-DF2 it had the lowest surface energy, by only 1 to 3%, of 39 endings of 9 low-index faces that aren't polar, each in its smallest cell, at chemical potentials midway between those of the film's equilibria with its two neighbouring solids. In rev-vdW-DF2's tests of this slab with Cl, CO and an adatom, a finer k-mesh than the energies' moved an energy of adsorption by up to 0.01 eV (0.8%), a wider cell (where the site was the same) by 0.009 eV (0.7%), and more held layers by 0.03 eV (2.3%), where the percentages are of those energies' mean size.", "method": "Plane-wave PAW DFT in our DFT code. rev-vdW-DF2 made the structures and vibrations, from starts that learned potentials proposed, and r²SCAN+rVV10, optB88-vdW and RPBE are single points on those structures. optB88-vdW is close kin to rev-vdW-DF2, so their agreement shows little. RPBE has no dispersion, so it binds large fragments too weakly, to the slab and to each other. A star marks what is adsorbed. Energies are electronic, with no zero-point energy unless they say so. PET-MAD ran with D3 dispersion. The slab is Ni42Si48, with its lowest 51 atoms held, in a cell of 1.16 nm² by 27.5 Å, with a dipole correction. Its k-mesh is 2×2 shifted for structures and 3×3 shifted for energies, which are extrapolated from a Gaussian smearing of 0.2 eV. Each energy had a search for lower electronic states. rev-vdW-DF2's also tested for a magnet, and the other methods have spin only where it found one. In a bond or a structure the slab's atoms are marked (s) and the layer's (l), and z is from the slab's highest atom under the layer alone. Atoms count as bonded within 1.22 times the sum of their covalent radii plus 0.1 Å, and hollows of different stacking aren't told apart. Wavenumbers are with the slab held still, so by the reduced mass the stretch of a bond to one of its atoms is too low, by up to about half where that atom is much the lighter. The layer is held still too, so the stretch of a heavy atom's bond to one of its light atoms can be several times too low. The layer's copies are spectators, and whatever the equation names is added to them. Every structure has that same count, which stay whole on the slab but are arranged anew, and its energy is taken against the layer alone, as its own search arranged it, which needn't be the lowest way. What is added can squeeze the spectators into the rest of a small cell, which can cost more than on a wide face at this coverage. Only a metal atom that is added, bare or in a complex, may bond to spectators, and not if one of its ligands is their like. Any other bond to one counts as another species, and so as another step. Whether such a layer would form, or last at a process's temperature, isn't tested here.", "the_layer_alone_in_rev-vdW-DF2": {"copies_by_their_bonds": {"P to 1 Ni": 3}}, "known_errors": ["Against 9 binding energies of H, O and small molecules on Ru, Rh and Ir, derived from measurements, the mean absolute error was 0.33 eV (29% of the mean size) in rev-vdW-DF2, 0.49 (43%) in r²SCAN+rVV10, 0.33 (29%) in optB88-vdW and 0.29 (25%) in RPBE. In rev-vdW-DF2, all of them were too strong. RPBE's error is mostly that of NH₃ and two alkanes, which it binds too weakly or not at all. In rev-vdW-DF2, 7 differences between them of over 0.2 eV (0.61 on average) were 25% off, and 100% had the right sign. So rev-vdW-DF2 missed our pass mark (0.2 eV and 25%, with differences under 50% off and 85% right in sign). Trends between faces are barely tested. No measured case had a halogen, a precursor or a large ligand, or was on Mo or a compound.", "That check is of clean faces. Among spectators only two values were checked, water's binding among O on Ru and CO's barrier to burning among O on Rh (with 0.44 of a layer, against the measured 0.5), and the mean absolute error was 0.18 eV (20% of the mean size) in rev-vdW-DF2, 0.33 (37%) in r²SCAN+rVV10, 0.18 (21%) in optB88-vdW and 0.27 (30%) in RPBE. These are too few for a pass.", "A lower arrangement may exist. A fragment that is no step's reactant has seldom had such a start.", "Of 161 random states and tops on covered faces, a search twice as long from another seed found one lower by over 0.1 eV for 29 (18%), by 1.12 eV at most, and only a higher one for 25. It found one for 1 of the 2 that had none.", "In 14 random cases with no spin in the narrower cells, VASP's r²SCAN+rVV10 gave the saddles' heights over their two ends within 0.008 eV of this program's on average (1.0% of their mean size), and 0.04 eV at worst."], "search": "The learned potential PET-MAD relaxed 56 starts, and then 32 changes to the lowest. The starts brought the free molecule down onto the layer or into a hole in it, or took its poses from the clean face, so a lower form may lie behind a barrier. Another learned potential relaxed the lowest again. DFT relaxed 4 of the proposed structures.", "reaction": "SiHCl3(g) → SiHCl3*", "its_energy_eV": {"covered": {"rev-vdW-DF2": -0.36, "r²SCAN+rVV10": -0.4, "optB88-vdW": -0.51, "RPBE": 0.27, "range": "0.78 eV, 203% of their mean size (0.15 eV without RPBE)", "signs": "differ, but only by RPBE's"}, "clean": {"rev-vdW-DF2": -0.4, "r²SCAN+rVV10": -0.42, "optB88-vdW": -0.5, "RPBE": 0.21}}, "rise_from_the_clean_face_eV": {"rev-vdW-DF2": 0.04, "r²SCAN+rVV10": 0.03, "optB88-vdW": -0.01, "RPBE": 0.06, "range": "0.07 eV, of values near zero (0.05 eV without RPBE)", "signs": "too near zero to tell"}, "in_rev-vdW-DF2": {"bonded": "no bond to the slab", "bonded_on_the_clean_face": "no bond to the slab", "bonds_to_the_slab_Å": "none, and the nearest contact is 3.30 Å", "own_bonds_Å": {"Cl1–Si2": 2.06, "Si2–H3": 1.48, "Si2–Cl4": 2.04, "Si2–Cl5": 2.04}, "bader_charge_e": 0.01, "bader_charges_e": {"Cl1": -0.74, "Si2": 2.8, "H3": -0.61, "Cl4": -0.72, "Cl5": -0.72}, "work_function_eV": {"the_layer_alone": 5.04, "with_it": 4.84}, "wavenumbers_cm-1": "13 18 22 33 43 62 165 167 236 465 552 575 762 769 2237", "to_the_nearest_spectators_Å": ["Cl1–F(l) 3.23", "Cl1–F(l) 3.41", "Cl1–P(l) 4.02"], "structure_Å": "Cl1 0.00 0.00 2.66; Si2 -0.28 0.02 4.70; H3 -1.35 -0.94 5.05; Cl4 -0.80 1.91 5.27; Cl5 1.47 -0.53 5.59; F(l) -3.19 0.49 2.87; F(l) 0.16 -3.40 2.93; P(l) 3.09 2.50 2.06"}, "run_times": ["a search for a fragment's layers with the learned potential PET-MAD (126 atoms): 3,081 s on 16 vCPUs (AMD EPYC).", "anneals by molecular dynamics, and relaxations with a learned potential, and not DFT (102 atoms): 28 s on one shared H100.", "relaxations with a learned potential, and not DFT, 2 runs (102 to 107 atoms): 2 s each on one shared H100.", "rev-vdW-DF2 relaxation of a slab in our DFT code, 8 runs (102 to 107 atoms): 90 to 751 s each on 16 vCPUs (AMD EPYC, Intel Xeon).", "rev-vdW-DF2 single point on a slab in our DFT code, with a search for lower electronic states, 4 runs (102 to 107 atoms): 22 to 670 s each on 16 vCPUs (AMD EPYC, Intel Xeon).", "a search for a fragment's poses with the learned potential PET-MAD (95 atoms): 574 s on 16 vCPUs (AMD EPYC).", "a search for a fragment's poses among spectators with the learned potential PET-MAD (107 atoms): 465 s on 16 vCPUs (AMD EPYC).", "r²SCAN+rVV10 single point on a slab in our DFT code, with a search for lower electronic states, 2 runs (102 to 107 atoms): 241 to 429 s each on 16 vCPUs (AMD EPYC, Intel Xeon).", "optB88-vdW single point on a slab in our DFT code, with a search for lower electronic states, 2 runs (102 to 107 atoms): 55 to 190 s each on 16 vCPUs (AMD EPYC, Intel Xeon).", "RPBE single point on a slab in our DFT code, with a search for lower electronic states, 2 runs (102 to 107 atoms): 56 to 80 s each on 16 vCPUs (AMD EPYC, Intel Xeon).", "rev-vdW-DF2 force constants of an adsorbate by finite differences in our DFT code (107 atoms): 911 s on 16 vCPUs (AMD EPYC)."]}